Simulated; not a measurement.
{"formula": "Sr3LaRhO6", "space_group": "R-3c", "property": "band gap", "method": {"name": "HSE06, without phonons or spin–orbit coupling, but for the values that name the coupling", "program": "dft"}, "notes": ["If this gap lies between the filled and the empty d levels of Rh, excitations within that shell can absorb light far below it.", "HSE06's band edges were sought on its k-mesh, at points where the ground state's bands lie at or near their edges, and where its own levels pointed to a narrower gap. So a place that symmetry doesn't fix is usually taken from those bands, and is only rough.", "Coordinates of k are in the reciprocal axes of the conventional cell."], "structure": {"cell": {"a": 9.831, "c": 11.695}, "sites": [["Sr", "18e", 0.3714, 0, 0.25], ["La", "6a", 0, 0, 0.25], ["Rh", "6b", 0, 0, 0], ["O", "36f", 0.0263, 0.1853, 0.395]], "relaxed_in": "r²SCAN", "starting_structure": "a guess, made by putting other elements into another crystal's structure, and relaxing or resizing it with learned potentials"}, "values": {"band_gap_eV": 3.75, "gap_type": "indirect", "valence_top_at": "zone-boundary point k = (0.5, 0.5, 0)", "conduction_bottom_at": "near k = (0.25, 0.25, 0)", "least_direct_gap_eV": 3.81, "least_direct_gap_at": "zone-boundary point k = (0.5, 0.5, 0)", "band_gap_with_spin_orbit_eV": 3.75}, "ground_state": {"method": "r²SCAN", "program": "dft", "energy_above_hull_meV_per_atom": 0, "band_gap_eV": 2.3, "magnetic_order": "none"}, "notes_on_the_results": {"notes": ["Spin–orbit coupling doesn't change the gap in r²SCAN on this structure, and so is taken not to change HSE06's."], "on_the_method": {"known_error": "In our tests on 13 compounds of Ru, Rh or Os without moments, to which it gave under 2.3 eV, HSE06's gap was always wider than the measured one, by 0.35 eV on average."}}, "run_times": {"this_property": ["HSE06 single point with band energies (22 atoms, 32 k-points, bands at 1 k-point): 45 s on 16 vCPUs (AMD EPYC).", "r²SCAN+SOC single point with band energies (22 atoms, 32 k-points, with a search for the band edges over many further k-points): 19 s on 16 vCPUs (AMD EPYC).", "Together these used 17 vCPU-minutes.", "Of these, the runs added for a study of the band edges with spin–orbit coupling (methods run: r²SCAN+SOC) used 5.1 vCPU-minutes.", "A calculation may also rest on runs that weren't added for it."]}}